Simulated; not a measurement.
{"formula": "BaY2Si2O7F2", "space_group": "P-1", "property": "point defect", "of": {"defect": "F vacancy", "site": ["F", "2i", 0.346, 0.4817, 0.0705]}, "method": {"name": "HSE06 supercell at one k-point, with the atoms held where r²SCAN left them after a search in PBEsol, and corrected for its size", "program": "VASP 6.6.1, with our DFT code for the band gap and the permittivities, and pydefect 0.10.1 for the correction", "known_error": "Seven anion vacancies' levels were 0.5 eV from measured ones on average."}, "notes": ["Only the nearest neighbours are listed, so longer bonds may be left out.", "The remaining notes are on the crystal's structure and ground state.", "The gap in r²SCAN is typically 20 to 30% too narrow, by our tests."], "caution": "Some of these results are doubtful; see the notes after them.", "values": {"host_band_gap_eV": 6.93, "stable_charges": [1, 0, -1], "further_charges_may_be_stable": true, "transition_levels": [{"charges": "+1/0", "above_valence_band_eV": 5.52, "below_conduction_band_eV": 1.41}, {"charges": "0/-1", "above_valence_band_eV": 6.13, "below_conduction_band_eV": 0.8}]}, "structure": {"cell": {"a": 5.168, "b": 6.842, "c": 11.744, "alpha": 92.96, "beta": 102.14, "gamma": 111.48}, "sites": [["Ba", "2i", 0.094, 0.3803, 0.2497], ["Y", "2i", 0.1729, 0.2017, 0.624], ["Y", "2i", 0.3166, 0.1948, 0.9559], ["Si", "2i", 0.2722, 0.9321, 0.218], ["Si", "2i", 0.372, 0.7516, 0.5656], ["O", "2i", 0.0215, 0.2737, 0.7909], ["O", "2i", 0.1272, 0.8534, 0.5558], ["O", "2i", 0.1722, 0.0587, 0.1168], ["O", "2i", 0.2942, 0.554, 0.6399], ["O", "2i", 0.3171, 0.0689, 0.3476], ["O", "2i", 0.4253, 0.7027, 0.4395], ["O", "2i", 0.448, 0.1183, 0.7846], ["F", "2i", 0.2862, 0.8261, 0.9457], ["F", "2i", 0.346, 0.4817, 0.0705]], "relaxed_in": "r²SCAN", "starting_structure": "a measured one from the Crystallography Open Database"}, "ground_state": {"method": "r²SCAN", "program": "our DFT code", "energy_above_hull_meV_per_atom": 0, "magnetic_order": "none"}, "notes_on_the_results": {"notes": ["Charges from +1 to −1 were calculated, in a supercell of 84 atoms whose images lie 10.0 Å apart. There, at one mean-value k-point, away from Γ, VASP relaxed eight defect structures with PBEsol, and then, with r²SCAN, the best at each charge that the defect held. A relaxation stops, often at its first step in the second functional, once it is predicted to gain under 4 meV more in the first or 8 meV in the second, and that gain is counted. One that runs out of steps may have up to 50 meV left. The size correction (after Kumagai and Oba) uses a static permittivity of 9.1 to 10.8 by axis. Of two sites it is on the one that is lowest at a charge of +1, by 0.27 eV in PBEsol. Its other charges were started only there, and on another site its levels may differ.", "VASP then ran HSE06 on three of the defect's structures and on the perfect cell, with the atoms held. Those are the states that were stable in r²SCAN or might become so, and the hybrid hasn't tested any other charge. The valence-band top is the perfect cell's highest level, moved by r²SCAN's step from its k-point to the true top, and the gap of 6.9 eV is HSE06's by our DFT code.", "As the Fermi level rises through the gap, the defect's charge goes from +1 to 0, then −1. (+1/0) lies 5.52 eV above the valence-band top and 1.41 eV below the conduction-band bottom. (0/−1) lies 6.13 eV above the valence-band top and 0.80 eV below the conduction-band bottom.", "Counting from the valence-band top, the study from r²SCAN's energies, in the same gap, has (+1/0) at 5.34 eV; (0/−1) at 6.14 eV.", "At a charge of +1, one F atom nearby moves 1.2 Å, to lie between two empty sites, and then has 2 Y at 2.19 Å. At a charge of 0, with one unpaired electron and 72% of the atoms' spin on two Y, its 2 nearest Y (at first 2.26 to 2.35 Å away) move by under 0.05 Å on average, its nearest F (at first 2.49 Å away) moves about 0.1 Å inwards, and its nearest Ba (at first 2.69 Å away) moves about 0.05 Å inwards. At a charge of −1, its 2 nearest Y (at first 2.26 to 2.35 Å away) move about 0.1 Å inwards, its nearest F (at first 2.49 Å away) moves about 0.05 Å outwards, and its nearest Ba (at first 2.69 Å away) moves about 0.05 Å inwards.", "The study in r²SCAN has these doubts, which the hybrid hasn't tested. With the Fermi level at the conduction-band bottom, O on F's site and a distant vacancy of O together cost 2.8 eV less, so there this vacancy may turn into such a pair.", "HSE06 often makes so wide a gap too narrow, by a few tenths of an eV or, in the widest, by over 2 eV, so levels may lie further from one edge or both than is given, and one just inside the true gap may be missed."]}, "run_times": {"this_property": ["Our DFT code, r²SCAN single point (28 atoms, 30 k-points): 21 s on 4 vCPUs (Intel Xeon Platinum 8488C).", "Our DFT code, HSE06 single point with band energies (28 atoms, 18 k-points, bands at 1 k-point): 2.9 min on 16 vCPUs (AMD EPYC).", "Our DFT code, r²SCAN single point with band energies (28 atoms, 72 k-points, bands at 4 k-points): 14 s on 16 vCPUs (AMD EPYC).", "Our DFT code, r²SCAN DFPT Γ-point phonons, permittivity and Born charges with their ground state (28 atoms, 30 k-points, further k-points of its own for the field's response): 90 s on 16 vCPUs (AMD EPYC).", "pydefect, finite-size charge corrections, 9 runs: 2 to 4 s each on 4 vCPUs (AMD EPYC), summing to 25 s.", "Its runs, timed or not, include those on the perfect crystal, and the semilocal search for the defect's structures."]}}